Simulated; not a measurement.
{"material": "amorphous SiO₂/largely crystalline HfO₂ with an oxide layer of 75% P and 25% Li", "family": "dipole layers between amorphous silica and largely crystalline hafnia", "design": {"dopant": "Li", "codopant": "P", "share": 75}, "added_cations_1e14_per_cm2": {"Li": 1.81, "P": 5.44}, "method": "Learned potentials made this structure. NEP89 quenched the two films, and PET-MAD relaxed them, and then, with every mass set to 25 u, melted the middle of the stack at 5000 K, held it at 3200 K for 4.5 ps, cooled it to 1400 K in 9 ps and then to 100 K, and relaxed it. r²SCAN at 500 eV (PAW, Γ point, dipole correction) then relaxed it for up to 12 steps, towards 0.12 eV/Å. Atoms tagged 0 stayed where the potentials put them, and those tagged 2 moved as one body. The undoped stacks' and crystalline oxides' values were calculated beforehand in the DFT code, with the same PAW files. A threshold shift is the vacuum step of a blank, which is the same stack with a layer of HfO₂, less this stack's. In trials with P alone, no chain of bonds joined the silica to the hafnia in 3 of 16 cells. The shift of such a cell is that of two separate faces with the oxide between them, and not of a bonded gate stack.", "check_against_measurements": "This method missed its check: for six elements, differences between mean shifts were 0.32 V off, where 0.25 was allowed and predicting no change gives 0.44. That supports a large change's direction, and not its size. The other quantities are unchecked. No measured shift was compared for Li. No measured shift was compared for P.", "limits": "There is no silicon channel, gate metal or fixed charge, and the layer was put at the interface by hand. The potentials have no explicit long-range electrostatics. PET-MAD's energies favour large dipoles more than r²SCAN's do, so it probably exaggerates differences between layers. The slab's free faces can set its gap. The melt's height is fixed by an assumed volume for each oxide, which the added thickness mostly repeats.", "note": "This is one small glass. Its step scatters from glass to glass by 0.6 to 1.2 V, depending on the layer, so only the mean of many is a prediction. A state's shares are as the DFT code divides it among the atoms, and another division would give other shares.", "zero_of_the_shifts": "The blank only adds HfO₂ to HfO₂, which should shift nothing, yet its vacuum step lies 0.26 ± 0.05 V from that of the stack with no layer, for an unknown cause. So the zero of these shifts is unsure by about that much, and those from the blank were mostly more negative than the measured ones.", "threshold_shift_of_all_cells_V": {"mean": -0.681, "standard_error": 0.123, "cells": 127, "mean_from_the_stack_with_no_layer": -0.417}, "r2SCAN": {"vacuum_step_hafnia_less_silica_eV": -0.745, "slab_gap_eV": 4.128, "highest_filled_state_shares": {"O": 0.96, "Si": 0.0, "Hf": 0.04, "P": 0.0, "Li": 0.0}, "lowest_empty_state_shares": {"O": 0.41, "Si": 0.0, "Hf": 0.59, "P": 0.0, "Li": 0.0}, "threshold_shift_V": -0.951, "largest_force_left_eV_per_angstrom": 0.545, "dopants": {"Li": {"effective_coordination_number": 2.82, "oxygen_bond_angstrom": 1.878, "share_of_its_oxygens_on_Si": 0.17, "share_of_its_oxygens_on_Hf": 0.67}, "P": {"effective_coordination_number": 3.95, "oxygen_bond_angstrom": 1.538, "share_of_its_oxygens_on_Si": 0.25, "share_of_its_oxygens_on_Hf": 0.71}}, "Si_O_Si_bridges": 44, "oxygens_on_one_Si": 8, "O_O_bonds": 0}, "structure_from_the_learned_potentials": {"cell_angstrom": [10.5, 10.5, 30.0], "elements": "O O O O O Si Si O O O O O O O Si O O Si O O O Si Si Si Si O O Si O O O Si O Si O O O O O O O Si O O O Si O Si O O Si Si O O Si O Si O O Si Si O O O Si O Si O O Si O Si O O O O Hf Hf O Hf Hf O O O O O O O O Hf O O Hf Hf O Hf O Hf Hf O O O Hf O Hf Hf O Hf O Hf O O O O Hf O Hf Hf O Hf O Hf O Hf O O O O O O O O O O O O O O O Hf Hf Hf O O O O O P O P P O P O O O O O Li O O O P O O Li P O", "tags": "000100001100000111100001011101001111100100100110101111101101001110011110211212212211111222212122211111211222112122121222111211122212112221212112111111111111111111111111", "positions_angstrom": [[8.595, 2.858, 5.355], [7.49, 2.323, 7.665], [4.572, 2.184, 7.949], [7.046, 6.618, 12.94], [8.938, 7.068, 8.606], [7.246, 3.088, 6.256], [4.482, 1.883, 6.36], [7.182, 4.684, 6.538], [7.369, 3.535, 12.208], [3.956, 0.959, 9.918], [0.291, 10.341, 8.019], [3.583, 8.041, 5.903], [9.866, 8.601, 6.313], [5.073, 6.066, 6.467], [10.054, 2.414, 5.957], [9.757, 5.732, 11.869], [1.99, 5.514, 12.176], [5.322, 1.725, 9.363], [2.082, 1.483, 12.358], [5.875, 2.416, 5.676], [7.478, 7.368, 6.505], [3.532, 6.531, 6.507], [8.811, 2.454, 8.587], [5.022, 9.512, 13.286], [6.568, 6.095, 7.042], [8.571, 3.634, 9.643], [2.199, 9.888, 10.603], [2.845, 2.614, 13.2], [2.935, 6.519, 8.028], [3.492, 5.045, 10.079], [10.207, 0.818, 5.619], [3.209, 9.513, 6.49], [3.699, 3.599, 12.272], [10.36, 8.808, 11.748], [0.71, 9.831, 12.677], [0.813, 2.047, 15.947], [9.055, 1.154, 9.491], [2.65, 5.409, 5.693], [6.499, 6.269, 8.662], [6.014, 3.056, 10.001], [4.184, 0.282, 6.115], [2.167, 3.931, 6.234], [0.963, 5.568, 9.761], [8.343, 9.506, 8.132], [10.048, 2.59, 7.567], [7.625, 6.82, 9.628], [5.752, 2.34, 15.625], [9.527, 10.202, 9.029], [7.518, 5.613, 10.694], [0.786, 3.398, 5.531], [3.47, 5.07, 11.691], [2.148, 10.375, 12.156], [9.83, 9.438, 10.383], [4.643, 8.918, 10.075], [0.732, 6.065, 11.293], [2.064, 4.099, 7.869], [3.458, 9.923, 9.584], [3.461, 9.777, 12.942], [1.741, 9.798, 5.895], [8.736, 6.616, 12.829], [8.673, 8.107, 7.337], [3.147, 9.31, 8.093], [0.907, 7.651, 11.358], [6.038, 9.775, 12.07], [6.115, 9.485, 10.455], [3.262, 2.797, 5.83], [2.335, 5.307, 8.939], [7.171, 8.264, 10.257], [6.338, 0.393, 9.626], [7.334, 3.911, 10.701], [9.072, 8.172, 12.5], [0.245, 10.005, 6.429], [4.002, 2.716, 24.578], [4.02, 4.538, 19.763], [0.618, 8.394, 18.776], [1.56, 2.716, 24.639], [6.917, 0.901, 20.543], [2.709, 4.465, 24.213], [9.209, 7.965, 22.625], [2.042, 1.136, 17.227], [0.121, 6.214, 23.115], [9.25, 9.72, 24.575], [1.788, 6.208, 21.118], [6.14, 6.361, 20.978], [0.772, 1.034, 18.913], [2.95, 9.685, 20.916], [5.718, 0.763, 19.002], [9.249, 2.719, 24.577], [6.808, 2.717, 24.632], [2.708, 0.965, 24.212], [6.489, 0.968, 22.814], [5.892, 3.465, 18.145], [7.955, 4.467, 24.206], [2.114, 4.29, 20.743], [1.56, 9.713, 24.638], [0.123, 2.717, 23.109], [9.212, 0.973, 22.621], [9.674, 10.3, 19.35], [1.904, 0.905, 20.654], [5.714, 9.61, 20.976], [5.482, 5.581, 14.681], [9.386, 6.527, 20.645], [2.708, 7.964, 24.215], [0.251, 4.597, 19.678], [6.022, 4.692, 19.853], [5.371, 6.217, 23.105], [6.485, 4.468, 22.815], [7.956, 7.966, 24.207], [1.95, 3.451, 14.256], [4.347, 2.382, 19.003], [3.961, 0.968, 22.627], [5.598, 8.494, 17.731], [6.809, 6.218, 24.63], [4.002, 9.72, 24.584], [7.689, 7.74, 20.956], [3.96, 7.971, 22.628], [1.873, 8.057, 20.421], [7.958, 0.968, 24.204], [1.237, 0.966, 22.823], [0.124, 9.715, 23.108], [7.941, 4.412, 16.114], [9.351, 5.932, 16.179], [8.565, 1.432, 19.564], [5.371, 2.717, 23.106], [3.149, 2.454, 20.633], [9.157, 6.214, 14.282], [0.722, 2.655, 21.105], [1.235, 4.468, 22.827], [1.562, 6.214, 24.645], [4.004, 6.217, 24.581], [8.183, 9.636, 20.569], [6.81, 9.718, 24.633], [3.242, 0.516, 18.869], [0.389, 9.79, 20.96], [9.206, 4.473, 22.622], [3.958, 4.471, 22.625], [9.25, 6.216, 24.586], [3.38, 7.828, 19.239], [1.237, 7.961, 22.826], [4.498, 9.452, 19.351], [5.37, 9.718, 23.109], [6.111, 4.33, 16.367], [5.939, 2.768, 20.816], [6.487, 7.968, 22.816], [4.678, 6.035, 12.311], [0.144, 7.575, 16.367], [6.006, 5.939, 17.896], [0.378, 8.768, 17.255], [7.491, 7.626, 18.986], [9.444, 5.397, 19.567], [0.549, 3.26, 15.024], [8.212, 4.493, 19.76], [4.802, 1.24, 15.169], [4.01, 1.834, 13.994], [3.856, 0.684, 16.195], [9.596, 9.646, 17.43], [0.339, 4.518, 15.878], [5.156, 7.945, 13.826], [8.316, 3.243, 13.623], [9.427, 6.001, 18.191], [1.534, 9.635, 16.771], [5.532, 0.014, 14.503], [6.651, 7.39, 17.712], [3.014, 2.817, 17.645], [7.548, 7.263, 16.494], [9.756, 2.863, 19.86], [5.62, 6.491, 13.478], [10.001, 2.981, 14.022]]}, "structure_after_r2SCAN": {"cell_angstrom": [10.5, 10.5, 30.0], "elements": "O O O O O Si Si O O O O O O O Si O O Si O O O Si Si Si Si O O Si O O O Si O Si O O O O O O O Si O O O Si O Si O O Si Si O O Si O Si O O Si Si O O O Si O Si O O Si O Si O O O O Hf Hf O Hf Hf O O O O O O O O Hf O O Hf Hf O Hf O Hf Hf O O O Hf O Hf Hf O Hf O Hf O O O O Hf O Hf Hf O Hf O Hf O Hf O O O O O O O O O O O O O O O Hf Hf Hf O O O O O P O P P O P O O O O O Li O O O P O O Li P O", "tags": "000100001100000111100001011101001111100100100110101111101101001110011110211212212211111222212122211111211222112122121222111211122212112221212112111111111111111111111111", "positions_angstrom": [[8.595, 2.858, 5.355], [7.49, 2.323, 7.665], [4.572, 2.184, 7.949], [7.158, 6.291, 13.051], [8.938, 7.068, 8.606], [7.246, 3.088, 6.256], [4.482, 1.883, 6.36], [7.182, 4.684, 6.538], [7.523, 3.44, 12.173], [3.937, 0.919, 9.904], [0.291, 10.341, 8.019], [3.583, 8.041, 5.903], [9.866, 8.601, 6.313], [5.073, 6.066, 6.467], [10.054, 2.414, 5.957], [9.819, 5.493, 11.904], [2.05, 5.443, 12.198], [5.308, 1.71, 9.384], [2.22, 1.156, 12.454], [5.875, 2.416, 5.676], [7.478, 7.368, 6.505], [3.532, 6.531, 6.507], [8.811, 2.454, 8.587], [5.044, 9.209, 13.364], [6.568, 6.095, 7.042], [8.58, 3.652, 9.61], [2.275, 9.694, 10.648], [3.07, 2.313, 13.138], [2.935, 6.519, 8.028], [3.513, 5.06, 10.075], [10.207, 0.818, 5.619], [3.209, 9.513, 6.49], [3.61, 3.378, 12.085], [10.327, 8.656, 11.695], [0.725, 9.566, 12.698], [1.058, 1.773, 16.131], [9.051, 1.154, 9.494], [2.65, 5.409, 5.693], [6.499, 6.269, 8.662], [6.01, 3.049, 10.018], [4.184, 0.282, 6.115], [2.167, 3.931, 6.234], [0.965, 5.421, 9.774], [8.343, 9.506, 8.132], [10.048, 2.59, 7.567], [7.629, 6.812, 9.634], [6.133, 2.079, 15.403], [9.527, 10.202, 9.029], [7.538, 5.595, 10.693], [0.786, 3.398, 5.531], [3.496, 4.922, 11.683], [2.197, 10.06, 12.226], [9.846, 9.448, 10.397], [4.691, 8.88, 10.03], [0.758, 5.909, 11.307], [2.064, 4.099, 7.869], [3.481, 9.869, 9.59], [3.466, 9.394, 13.034], [1.741, 9.798, 5.895], [8.826, 6.412, 12.863], [8.673, 8.107, 7.337], [3.147, 9.31, 8.093], [0.837, 7.499, 11.234], [6.002, 9.62, 12.138], [6.126, 9.452, 10.503], [3.262, 2.797, 5.83], [2.335, 5.307, 8.939], [7.195, 8.255, 10.262], [6.34, 0.398, 9.726], [7.363, 3.89, 10.692], [9.038, 7.957, 12.384], [0.245, 10.005, 6.429], [4.712, 2.016, 24.622], [4.558, 3.901, 19.871], [1.13, 7.876, 18.754], [2.271, 2.015, 24.683], [7.398, 0.227, 20.588], [3.42, 3.764, 24.257], [9.92, 7.264, 22.668], [2.275, 0.823, 17.416], [0.832, 5.514, 23.158], [9.961, 9.019, 24.618], [2.193, 5.471, 21.005], [6.754, 5.68, 21.006], [1.117, 0.405, 19.043], [3.479, 9.026, 20.935], [6.128, 0.146, 19.089], [9.96, 2.019, 24.621], [7.519, 2.016, 24.676], [3.419, 0.264, 24.256], [7.2, 0.267, 22.857], [6.151, 2.929, 18.044], [8.666, 3.766, 24.25], [2.558, 3.559, 20.472], [2.271, 9.013, 24.681], [0.834, 2.016, 23.152], [9.923, 0.272, 22.665], [10.133, 9.587, 19.463], [2.416, 0.262, 20.698], [6.254, 8.916, 20.99], [5.638, 5.286, 14.789], [9.874, 5.825, 20.576], [3.419, 7.263, 24.258], [0.654, 3.864, 19.527], [6.538, 4.076, 19.849], [6.082, 5.517, 23.148], [7.196, 3.767, 22.859], [8.667, 7.265, 24.25], [2.302, 2.998, 14.372], [4.803, 1.788, 19.17], [4.672, 0.267, 22.671], [6.035, 7.964, 17.835], [7.52, 5.517, 24.674], [4.713, 9.019, 24.628], [8.28, 7.07, 21.014], [4.671, 7.27, 22.671], [2.353, 7.373, 20.423], [8.669, 0.267, 24.248], [1.948, 0.265, 22.867], [0.835, 9.014, 23.152], [8.298, 4.076, 16.064], [9.696, 5.611, 16.123], [9.006, 0.723, 19.589], [6.082, 2.016, 23.149], [3.73, 1.763, 20.882], [9.405, 6.168, 14.289], [1.24, 1.974, 21.098], [1.946, 3.767, 22.871], [2.273, 5.514, 24.689], [4.715, 5.517, 24.625], [8.723, 8.995, 20.781], [7.52, 9.017, 24.676], [3.672, -0.035, 18.839], [0.96, 9.088, 21.008], [9.917, 3.772, 22.666], [4.669, 3.77, 22.668], [9.961, 5.516, 24.63], [3.839, 7.197, 19.237], [1.948, 7.26, 22.869], [4.93, 8.858, 19.439], [6.081, 9.017, 23.153], [6.487, 3.965, 16.354], [6.486, 2.129, 20.782], [7.198, 7.267, 22.859], [4.773, 5.706, 12.421], [0.646, 7.143, 16.334], [6.492, 5.44, 17.985], [0.826, 8.317, 17.258], [8.006, 7.14, 19.038], [9.902, 4.737, 19.458], [0.847, 2.865, 15.05], [8.655, 3.848, 19.616], [5.022, 1.11, 15.047], [4.441, 1.619, 13.694], [3.968, 1.01, 16.142], [9.987, 9.076, 17.5], [0.639, 4.212, 15.734], [5.268, 7.646, 13.872], [8.752, 2.701, 13.191], [9.899, 5.438, 18.122], [1.894, 9.314, 16.797], [5.5, -0.351, 14.66], [7.113, 6.899, 17.809], [2.899, 2.437, 18.504], [7.947, 6.839, 16.547], [10.295, 2.102, 19.81], [5.73, 6.18, 13.571], [10.35, 2.495, 14.018]]}, "run_times": ["melt and quench of 2 cells with the learned potential PET-MAD, 64 runs (168 atoms): 2,181 to 4,657 s each on 4 vCPUs (AMD EPYC, Intel Xeon).", "r²SCAN relaxation, 128 runs (168 atoms): 106 to 568 s each on 16 vCPUs (AMD EPYC, Intel Xeon).", "HSE06 single point, 4 runs (168 atoms): 390 to 736 s each on 16 vCPUs (AMD EPYC, Intel Xeon)."]}